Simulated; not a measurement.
{"formula": "Y4PdSe2S", "space_group": "P2/m", "property": "electric field gradients and quadrupole couplings", "method": {"name": "r²SCAN", "program": "dft", "known_error": "In our tests on 74 crystals, 83 quadrupole couplings of various elements lay typically 10% from the measured ones, and within 25% four times in five, though small ones can be far off."}, "notes": ["The gradients are for atoms at rest. Vzz is the tensor's principal value of largest size. A coupling is the size of eQVzz/h, for the isotope's tabulated quadrupole moment Q (Stone, IAEA, INDC(NDS)-0833, 2021). A site's number counts its element's sites in the structure's order."], "caution": "Some of these results are doubtful; see the notes after them.", "structure": {"cell": {"a": 7.088, "b": 3.973, "c": 7.073, "beta": 109.18}, "sites": [["Y", "2m", 0.2375, 0, 0.7425], ["Y", "2n", 0.2333, 0.5, 0.2415], ["Pd", "1a", 0, 0, 0], ["Se", "1e", 0.5, 0.5, 0], ["Se", "1g", 0.5, 0, 0.5], ["S", "1f", 0, 0.5, 0.5]], "relaxed_in": "r²SCAN", "starting_structure": "a calculated one from the Alexandria database"}, "values": {"sites": {"Y1": {"Vzz_1e21_V_per_m2": -3.7, "asymmetry": 0.31}, "Y2": {"Vzz_1e21_V_per_m2": 1.8, "asymmetry": 0.57}, "Pd": {"Vzz_1e21_V_per_m2": null}, "Se1": {"Vzz_1e21_V_per_m2": 2.7, "asymmetry": 0.28}, "Se2": {"Vzz_1e21_V_per_m2": 2.03, "asymmetry": 0.4}, "S": {"Vzz_1e21_V_per_m2": -1.19, "asymmetry": 0.8, "Vzz_axis": "along c", "isotope": "33S", "quadrupole_coupling_size_MHz": 2.0, "highest_NQR_line_MHz": 1.1}}}, "ground_state": {"method": "r²SCAN", "program": "dft", "energy_above_hull_meV_per_atom": 33, "magnetic_order": "none"}, "notes_on_the_results": {"notes": ["In 10²¹ V/m², Vzz comes out as −10.7 (asymmetry 0.38) at Pd. That isn't given as a value, since it's what is left of large parts that cancel, on which our codes have disagreed.", "By Löwdin's projections, S's p orbital along the axis of Vzz holds 1.58 electrons, and the two across it 1.58 each on average. These counts move charge from anions to cations, so they compare only between sites with like neighbours, and to about 0.03 electron. In our tests an imbalance of under 0.2 electron followed the gradient poorly.", "At Y1, Y2, Se1 and Se2, a coarser mesh of k-points may change the gradient by up to a quarter, or by 0.04 × 10²¹ V/m² where it is small."]}, "run_times": {"this_property": ["r²SCAN single point with electric field gradients, 2 runs (8 atoms): 17 s (960 k-points) and 42 s (2,112 k-points) on 16 vCPUs (AMD EPYC).", "r²SCAN single point (8 atoms, 480 k-points): 12 s on 16 vCPUs (AMD EPYC).", "Together these used 19 vCPU-minutes."]}}